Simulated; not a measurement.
{"formula": "YAuS2", "space_group": "P6_3/mmc", "property": "relaxed structure and formation energy", "method": {"name": "r²SCAN+rVV10", "program": "our DFT code", "known_error": "On compounds with a large volume per atom in our tests, it missed measured formation enthalpies by 0.06 eV per atom and volumes by 1.7% on average. Its competing phases and elements may have used any of our builds. Put on one zero, their energies agreed within 0.13 meV per atom in nine of ten, but about one magnetic run in fifty ended in another state."}, "notes": ["A learned potential took the relaxation's first steps, and DFT finished it. No distortion of lower symmetry was looked for, except any that an order of spins or orbitals brings, so the crystal may be unstable against one.", "The values with spin–orbit coupling rest on a further run, with no atom moved. All the others leave it out. In our tests on six compounds, our DFT code and VASP differed by 0.01 eV per atom on average in the coupling's effect on the formation energy.", "The hull is built from a list of measured and predicted phases of these elements, in the same method. Most of those were relaxed by a learned potential and then loosely by DFT, which in a few left the potential's cell as it was.", "In our tests the cohesive energies of 22 transition metals missed by 0.4 eV per atom on average, and a compound carries its elements' errors in proportion.", "The formation energy is relative to hcp Y (ferromagnetic in r²SCAN+rVV10, unlike the real metal; the moments lower that metal by about 40 meV per Y atom), fcc Au and orthorhombic S₈.", "The gap in r²SCAN+rVV10 is typically 20 to 30% too narrow, by our tests.", "With spin–orbit coupling a gap in r²SCAN+rVV10 is usually too narrow, so it needn't be nearer the real one than the gap without."], "values": {"formation_energy_eV_per_atom": -1.46, "energy_above_hull_meV_per_atom": 79, "cohesive_energy_eV_per_atom": 5.04, "band_gap_eV": 1.87, "gap_is_direct": false, "least_direct_gap_eV": 2.19, "density_g_per_cm3": 5.53, "volume_Å3_per_atom": 26.28, "magnetic_order": "none", "formation_energy_with_spin_orbit_eV_per_atom": -1.447, "band_gap_with_spin_orbit_eV": 1.69, "least_direct_gap_with_spin_orbit_eV": 2.03, "dimensions_of_bonding": 3, "is_polar": false, "nearest_neighbours_Å": {"Au–S": 2.28, "Y–S": 2.73}, "neighbours": {"Y": "6 S at 2.73 Å [YS₆ octahedron, angles 84 to 96°]", "Au": "2 S at 2.28 Å (180° apart)", "S": "1 Au at 2.28 Å and 3 Y at 2.73 Å"}, "lowest_mixture_of_other_formulas": [{"formula": "Y2S3", "space_group": "Pnma", "share_of_atoms": 0.625, "formation_energy_eV_per_atom": -2.427, "structure_is_from": "the Materials Project"}, {"formula": "AuS", "space_group": "C2/m", "share_of_atoms": 0.25, "formation_energy_eV_per_atom": -0.089, "structure_is_from": "our own calculations"}, {"formula": "Au", "share_of_atoms": 0.125}], "energy_above_that_mixture_meV_per_atom": 79}, "structure": {"cell": {"a": 4.061, "c": 14.715}, "sites": [["Y", "2a", 0, 0, 0], ["Au", "2c", "1/3", "2/3", 0.25], ["S", "4f", "1/3", "2/3", 0.0951]], "relaxed_in": "r²SCAN+rVV10", "before_relaxation": {"source": "a calculated one, made by putting other elements into a structure from the Materials Project or the Crystallography Open Database and relaxing it with the learned potential PET-OMat", "space_group": "P6_3/mmc", "cell": {"a": 4.156, "c": 14.581}, "sites": [["Y", "2a", 0, 0, 0], ["Au", "2c", "1/3", "2/3", 0.25], ["S", "4f", "1/3", "2/3", 0.0927]]}}, "notes_on_the_results": {"notes": ["Through its 6 S, Y shares edges with 6 Y. That count leaves out Au.", "Another structure of this formula, one built by analogy with a form of YCuS₂, in space group Pnma, lies 38 meV per atom below the crystal. That structure has a formation energy of −1.498 eV per atom and 23.5 Å³ per atom, and is listed with 16 atoms in its primitive cell. On its own mesh of k-points, that structure's gap is 2.4 eV in r²SCAN+rVV10.", "The Y₂S₃ in the mixture lies 10 meV per atom below a measured form, which is in space group P2_1/m (COD 4030479).", "No moments survive from a start with parallel spins.", "The band gap is indirect, from Γ to M. The least direct gap lies at Γ."]}, "run_times": {"relaxation_and_ground_state": ["The learned potential PET-MAD, first guess at the structure, which DFT may not use (8 atoms): 23 s on 4 vCPUs (Intel Xeon).", "Our DFT code, r²SCAN+rVV10 single point, 3 runs (8 atoms): from 8 s (50 k-points) to 11 s (72 k-points, spin-polarised) on 4 vCPUs (AMD EPYC), summing to 28 s.", "Our DFT code, r²SCAN+rVV10 relaxation (8 atoms, 72 k-points, 5 steps): 14 s on 4 vCPUs (AMD EPYC).", "Our DFT code, r²SCAN+rVV10 single point with band energies, 2 runs (8 atoms, 72 k-points): 8 s (bands at 8 k-points) and 12 s (bands at 47 k-points) on 4 vCPUs (AMD EPYC).", "Our DFT code, r²SCAN+rVV10+SOC single point with band energies, 2 runs (8 atoms, 50 k-points): 8 s (bands at 9 k-points) and 9 s (with a search for the band edges over many further k-points) on 16 vCPUs (AMD EPYC).", "Together these used 10 vCPU-minutes."]}}